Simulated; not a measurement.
{"formula": "SrS3O10", "space_group": "P2_1/c", "property": "spin–orbit splittings at the band edges", "method": {"name": "r²SCAN with spin–orbit coupling", "program": "dft", "known_error": "In our tests on 11 semiconductors with no atom heavier than tellurium, r²SCAN's split-off energies were typically 5% under the measured ones (in Carrier and Wei, arXiv:cond-mat/0403409), while its gaps are usually too narrow, and its spin splittings have had only one test against measurement (Sakano et al., arXiv:1205.3005)."}, "notes": ["The bands, and so the gap, were made self-consistent with spin–orbit coupling, with no atom moved.", "The crystal has an inversion, which with time reversal keeps every level twofold, so no band's spins are split.", "Coordinates of k are in the reciprocal axes of the conventional cell.", "The remaining notes are on the crystal's structure and ground state.", "The gap in r²SCAN is typically 20 to 30% too narrow, by our tests."], "structure": {"cell": {"a": 8.759, "b": 9.324, "c": 13.391, "beta": 128.82}, "sites": [["Sr", "4e", 0.2273, 0.2236, 0.0245], ["S", "4e", 0.0505, 0.0783, 0.2128], ["S", "4e", 0.2967, 0.62, 0.1339], ["S", "4e", 0.3438, 0.6638, 0.4954], ["O", "4e", 0.0094, 0.5709, 0.6776], ["O", "4e", 0.104, 0.6619, 0.0854], ["O", "4e", 0.1057, 0.1607, 0.149], ["O", "4e", 0.1555, 0.109, 0.3459], ["O", "4e", 0.1776, 0.646, 0.3478], ["O", "4e", 0.3179, 0.5637, 0.5647], ["O", "4e", 0.3251, 0.0302, 0.6272], ["O", "4e", 0.3101, 0.679, 0.0168], ["O", "4e", 0.4555, 0.6924, 0.2481], ["O", "4e", 0.4772, 0.1623, 0.9865]], "relaxed_in": "r²SCAN", "starting_structure": "a guess, made by putting other elements into another crystal's structure, and relaxing or resizing it with learned potentials"}, "values": {"r²SCAN_gap_without_the_coupling_eV": 5.94, "r²SCAN_gap_with_the_coupling_eV": 5.94, "valence_top_at": "zone-boundary point k = (0.5, 0, 0)", "conduction_bottom_at": "Γ", "valence_spin_splitting_meV": 0, "valence_spin_splitting_coefficient_α_eV_Å": 0, "conduction_spin_splitting_meV": 0, "conduction_spin_splitting_coefficient_α_eV_Å": 0}, "ground_state": {"method": "r²SCAN", "program": "dft", "energy_above_hull_meV_per_atom": 0, "magnetic_order": "none"}, "notes_on_the_results": {"notes": ["Without the coupling, neither edge is a threefold level that lies clear of the other bands, so no split-off energy is given."]}, "run_times": {"this_property": ["r²SCAN+SOC single point with band energies (56 atoms, 12 k-points, with a search for the band edges over many further k-points): 61 s on 16 vCPUs (AMD EPYC)."]}}